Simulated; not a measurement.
{"material": "amorphous SiO₂/largely crystalline HfO₂ with an oxide layer of 50% Lu and 50% Ti", "family": "dipole layers between amorphous silica and largely crystalline hafnia", "design": {"dopant": "Lu", "codopant": "Ti", "share": 50}, "added_cations_1e14_per_cm2": {"Lu": 3.63, "Ti": 3.63}, "method": "Learned potentials made this structure. NEP89 quenched the two films, and PET-MAD relaxed them, and then, with every mass set to 25 u, melted the middle of the stack at 5000 K, held it at 3200 K for 4.5 ps, cooled it to 1400 K in 9 ps and then to 100 K, and relaxed it. r²SCAN at 500 eV (PAW, Γ point, dipole correction) then relaxed it for up to 12 steps, towards 0.12 eV/Å. Atoms tagged 0 stayed where the potentials put them, and those tagged 2 moved as one body. The undoped stacks' and crystalline oxides' values were calculated beforehand in the DFT code, with the same PAW files. A threshold shift is the vacuum step of a blank, which is the same stack with a layer of HfO₂, less this stack's.", "check_against_measurements": "This method missed its check: for six elements, differences between mean shifts were 0.32 V off, where 0.25 was allowed and predicting no change gives 0.44. That supports a large change's direction, and not its size. The other quantities are unchecked. No measured shift was compared for Lu. Measured with Ti alone, in other stacks: about +0.25 V for 1 nm of its oxide (Maeng et al., Applied Physics Letters 96, 082905, 2010).", "limits": "There is no silicon channel, gate metal or fixed charge, and the layer was put at the interface by hand. The potentials have no explicit long-range electrostatics. PET-MAD's energies favour large dipoles more than r²SCAN's do, so it probably exaggerates differences between layers. The slab's free faces can set its gap. The melt's height is fixed by an assumed volume for each oxide, which the added thickness mostly repeats.", "note": "This is one small glass. Its step scatters from glass to glass by 0.6 to 1.2 V, depending on the layer, so only the mean of many is a prediction. A state's shares are as the DFT code divides it among the atoms, and another division would give other shares.", "zero_of_the_shifts": "The blank only adds HfO₂ to HfO₂, which should shift nothing, yet its vacuum step lies 0.26 ± 0.05 V from that of the stack with no layer, for an unknown cause. So the zero of these shifts is unsure by about that much, and those from the blank were mostly more negative than the measured ones. This layer's mean shift is negative from the blank and positive from the stack with no layer, so the calculation doesn't show which way it moves a threshold.", "threshold_shift_of_all_cells_V": {"mean": -0.128, "standard_error": 0.069, "cells": 127, "mean_from_the_stack_with_no_layer": 0.135}, "r2SCAN": {"vacuum_step_hafnia_less_silica_eV": -0.871, "slab_gap_eV": 2.653, "highest_filled_state_shares": {"O": 0.95, "Si": 0.0, "Hf": 0.05, "Ti": 0.0, "Lu": 0.0}, "lowest_empty_state_shares": {"O": 0.21, "Si": 0.01, "Hf": 0.02, "Ti": 0.76, "Lu": 0.01}, "threshold_shift_V": -1.035, "largest_force_left_eV_per_angstrom": 0.048, "dopants": {"Lu": {"effective_coordination_number": 5.16, "oxygen_bond_angstrom": 2.218, "share_of_its_oxygens_on_Si": 0.76, "share_of_its_oxygens_on_Hf": 0.24}, "Ti": {"effective_coordination_number": 4.42, "oxygen_bond_angstrom": 1.85, "share_of_its_oxygens_on_Si": 0.5, "share_of_its_oxygens_on_Hf": 0.44}}, "Si_O_Si_bridges": 37, "oxygens_on_one_Si": 23, "O_O_bonds": 0}, "structure_from_the_learned_potentials": {"cell_angstrom": [10.5, 10.5, 29.0], "elements": "O O O O O Si O Si O O O O Si O Si O Si O Si O O O O Si O Si Si Si O Si O O O Si O Si Si O Si Si O O Si O O Si O Si O O O O O O O Si Si O O O O Si O O O O O O Si O O Si O Hf O O O O Hf Hf O O Hf O O Hf O O Hf O Hf O O O O O Hf O Hf O O O O O O O Hf O O O Hf Hf Hf O O Hf O Hf Hf O O O Hf Hf Hf O O O O O O Hf Hf Hf O O Hf O O O O O O Hf Ti Lu O O Ti O O Lu O O O Ti O O O O O Lu O O Ti Lu", "tags": "0001011101010110011000000001011011100000001011011100110001011111101111011222212112112211212122221211222212212112211212122211112221121112111112121111111111111111111111", "positions_angstrom": [[1.98, 3.914, 7.867], [7.871, 2.614, 7.985], [5.545, 5.747, 6.489], [4.93, 7.99, 10.227], [4.013, 0.08, 5.909], [7.762, 4.695, 15.581], [4.581, 8.789, 13.884], [0.114, 5.074, 11.494], [9.98, 6.447, 5.107], [2.779, 4.015, 13.164], [4.756, 4.007, 8.257], [2.731, 0.703, 14.362], [0.583, 4.335, 8.597], [7.037, 9.536, 9.883], [3.752, 7.015, 10.749], [0.914, 9.46, 8.847], [7.845, 2.907, 6.37], [5.585, 9.683, 19.785], [2.947, 0.998, 9.717], [8.814, 4.104, 5.849], [8.344, 1.584, 5.535], [6.611, 7.559, 8.166], [1.002, 4.284, 5.454], [5.262, 9.753, 6.525], [1.362, 9.98, 6.333], [8.335, 0.04, 6.057], [10.143, 5.045, 5.948], [2.365, 1.998, 15.223], [5.351, 8.254, 5.902], [3.692, 7.439, 13.889], [5.205, 0.584, 16.66], [2.798, 0.661, 8.161], [0.402, 3.583, 12.208], [7.787, 0.143, 10.798], [0.627, 4.826, 15.016], [9.176, 7.733, 5.746], [5.084, 4.227, 6.687], [10.095, 8.07, 7.042], [2.203, 3.553, 6.279], [0.196, 9.522, 7.398], [6.27, 3.27, 6.119], [4.989, 9.603, 8.112], [5.244, 1.756, 11.189], [9.394, 0.018, 7.312], [8.822, 0.958, 9.854], [5.071, 4.556, 9.72], [2.123, 1.965, 5.974], [8.984, 8.478, 12.342], [9.127, 5.629, 11.523], [2.149, 0.03, 10.907], [6.756, 10.362, 6.396], [8.835, 9.25, 5.128], [2.474, 2.414, 10.281], [8.618, 10.051, 12.042], [10.26, 2.956, 8.77], [2.582, 0.539, 6.561], [6.294, 7.138, 6.619], [2.337, 7.621, 10.278], [7.734, 7.048, 5.938], [3.683, 6.907, 12.345], [6.446, 5.396, 9.891], [1.209, 4.253, 13.572], [6.505, 4.691, 12.749], [3.861, 5.513, 10.179], [3.743, 2.897, 15.365], [10.331, 5.324, 7.55], [4.526, 0.811, 10.096], [0.758, 5.093, 10.02], [8.803, 2.477, 9.295], [4.421, 1.713, 12.599], [3.7, 4.014, 5.871], [5.895, 8.679, 9.127], [3.984, 2.4, 17.968], [1.845, 7.364, 22.365], [5.342, 0.681, 23.893], [0.094, 0.995, 22.066], [5.341, 3.488, 23.83], [8.589, 3.502, 14.828], [8.846, 2.114, 22.36], [7.292, 0.559, 16.124], [10.208, 8.247, 11.254], [1.842, 0.682, 23.888], [5.321, 0.856, 18.75], [0.585, 0.223, 18.852], [5.346, 8.742, 23.839], [5.346, 7.366, 22.369], [4.076, 7.556, 18.066], [8.744, 4.665, 16.94], [3.596, 10.03, 23.464], [5.603, 4.791, 18.886], [0.096, 10.032, 23.462], [7.135, 7.274, 18.206], [3.594, 0.996, 22.072], [8.845, 5.929, 23.89], [5.34, 5.928, 23.892], [7.099, 8.774, 21.887], [2.129, 1.638, 18.567], [0.094, 6.248, 22.07], [0.347, 6.937, 14.715], [8.951, 7.498, 20.287], [1.843, 5.928, 23.886], [3.594, 6.249, 22.07], [1.841, 3.489, 23.825], [7.094, 6.249, 22.077], [9.154, 1.318, 16.513], [3.588, 3.518, 21.875], [0.092, 4.778, 23.455], [9.4, 8.581, 18.219], [0.094, 8.769, 21.884], [6.273, 1.922, 15.034], [10.372, 3.991, 19.836], [3.59, 4.778, 23.456], [5.343, 2.114, 22.363], [8.76, 2.366, 20.116], [4.725, 6.362, 14.569], [7.096, 10.032, 23.468], [6.703, 2.439, 17.879], [1.843, 2.113, 22.357], [9.23, 1.036, 18.655], [1.848, 8.74, 23.834], [8.843, 3.49, 23.829], [0.089, 3.52, 21.872], [10.078, 3.162, 16.114], [7.488, 8.864, 19.626], [0.046, 8.929, 19.797], [0.376, 5.651, 18.979], [7.092, 3.523, 21.877], [7.095, 0.999, 22.079], [8.846, 8.741, 23.842], [1.567, 1.92, 16.608], [5.595, 2.126, 20.253], [7.093, 4.779, 23.461], [6.95, 3.598, 19.706], [3.718, 8.661, 19.706], [10.392, 2.832, 18.168], [8.849, 0.682, 23.89], [9.241, 6.474, 18.158], [1.844, 8.024, 20.119], [8.513, 4.873, 19.58], [5.313, 7.287, 20.263], [1.628, 2.634, 20.149], [3.603, 8.772, 21.883], [7.578, 7.695, 12.302], [8.846, 7.368, 22.37], [1.186, 8.942, 10.493], [4.814, 4.348, 13.907], [9.666, 8.246, 13.797], [5.273, 3.293, 10.719], [5.491, 6.557, 18.608], [3.338, 0.063, 19.007], [1.089, 2.609, 14.327], [6.642, 7.64, 14.148], [7.385, 10.49, 18.151], [8.242, 3.35, 10.522], [6.923, 9.641, 14.895], [5.301, 2.712, 16.568], [0.87, 5.808, 12.785], [10.305, 6.919, 16.523], [2.235, 7.534, 14.55], [8.914, 10.199, 20.201], [7.842, 6.176, 15.01], [4.856, 0.316, 14.318], [6.147, 4.316, 15.86], [6.694, 1.137, 11.476], [7.493, 4.838, 11.285], [2.208, 1.966, 12.283]]}, "structure_after_r2SCAN": {"cell_angstrom": [10.5, 10.5, 29.0], "elements": "O O O O O Si O Si O O O O Si O Si O Si O Si O O O O Si O Si Si Si O Si O O O Si O Si Si O Si Si O O Si O O Si O Si O O O O O O O Si Si O O O O Si O O O O O O Si O O Si O Hf O O O O Hf Hf O O Hf O O Hf O O Hf O Hf O O O O O Hf O Hf O O O O O O O Hf O O O Hf Hf Hf O O Hf O Hf Hf O O O Hf Hf Hf O O O O O O Hf Hf Hf O O Hf O O O O O O Hf Ti Lu O O Ti O O Lu O O O Ti O O O O O Lu O O Ti Lu", "tags": "0001011101010110011000000001011011100000001011011100110001011111101111011222212112112211212122221211222212212112211212122211112221121112111112121111111111111111111111", "positions_angstrom": [[1.98, 3.914, 7.867], [7.871, 2.614, 7.985], [5.545, 5.747, 6.489], [5.028, 7.975, 10.248], [4.013, 0.08, 5.909], [7.873, 4.755, 15.652], [4.724, 8.824, 13.827], [0.242, 5.001, 11.538], [9.98, 6.447, 5.107], [2.94, 3.943, 13.169], [4.756, 4.007, 8.257], [2.887, 0.666, 14.477], [0.583, 4.335, 8.597], [7.113, 9.506, 9.843], [3.767, 7.04, 10.624], [0.914, 9.46, 8.847], [7.845, 2.907, 6.37], [5.788, 9.842, 19.959], [3.02, 0.906, 9.731], [8.814, 4.104, 5.849], [8.344, 1.584, 5.535], [6.611, 7.559, 8.166], [1.002, 4.284, 5.454], [5.262, 9.753, 6.525], [1.362, 9.98, 6.333], [8.335, 0.04, 6.057], [10.143, 5.045, 5.948], [2.516, 1.989, 15.305], [5.351, 8.254, 5.902], [3.747, 7.53, 13.707], [5.416, 0.655, 16.796], [2.798, 0.661, 8.161], [0.545, 3.519, 12.257], [7.896, 0.077, 10.768], [0.836, 4.817, 15.052], [9.176, 7.733, 5.746], [5.084, 4.227, 6.687], [10.095, 8.07, 7.042], [2.203, 3.553, 6.279], [0.196, 9.522, 7.398], [6.27, 3.27, 6.119], [4.989, 9.603, 8.112], [5.349, 1.673, 11.188], [9.394, 0.018, 7.312], [8.87, 0.931, 9.808], [5.163, 4.501, 9.738], [2.123, 1.965, 5.974], [9.194, 8.388, 12.276], [9.258, 5.552, 11.609], [2.31, -0.153, 10.872], [6.756, 10.362, 6.396], [8.835, 9.25, 5.128], [2.514, 2.289, 10.349], [8.827, 9.957, 11.927], [10.26, 2.956, 8.77], [2.582, 0.539, 6.561], [6.294, 7.138, 6.619], [2.487, 7.497, 9.746], [7.734, 7.048, 5.938], [3.308, 7.381, 12.139], [6.558, 5.312, 9.848], [1.381, 4.207, 13.604], [6.666, 4.534, 12.722], [4.034, 5.467, 10.394], [3.917, 2.854, 15.41], [10.331, 5.324, 7.55], [4.612, 0.754, 10.083], [0.817, 5.046, 10.035], [8.822, 2.45, 9.278], [4.544, 1.657, 12.613], [3.7, 4.014, 5.871], [5.929, 8.69, 9.116], [4.169, 2.49, 18.047], [2.074, 7.516, 22.493], [5.572, 0.833, 24.021], [0.324, 1.146, 22.195], [5.571, 3.64, 23.959], [8.752, 3.605, 14.888], [9.075, 2.266, 22.488], [7.47, 0.555, 16.209], [10.421, 8.086, 11.206], [2.072, 0.833, 24.016], [5.518, 0.988, 18.894], [0.776, 0.349, 18.956], [5.576, 8.893, 23.967], [5.575, 7.517, 22.498], [4.311, 7.691, 18.208], [8.841, 4.736, 17.017], [3.825, 10.181, 23.593], [5.838, 4.928, 19.001], [0.326, 10.183, 23.591], [7.36, 7.432, 18.34], [3.824, 1.147, 22.201], [9.074, 6.08, 24.018], [5.569, 6.079, 24.021], [7.328, 8.925, 22.016], [2.31, 1.741, 18.666], [0.324, 6.399, 22.199], [0.548, 6.921, 14.722], [9.157, 7.656, 20.418], [2.072, 6.079, 24.014], [3.824, 6.4, 22.198], [2.07, 3.64, 23.954], [7.323, 6.401, 22.206], [9.302, 1.416, 16.604], [3.817, 3.669, 22.004], [0.321, 4.929, 23.583], [9.756, 8.609, 18.293], [0.324, 8.92, 22.013], [6.474, 1.911, 15.101], [10.598, 4.106, 19.936], [3.82, 4.93, 23.585], [5.573, 2.265, 22.492], [8.982, 2.487, 20.23], [4.81, 6.339, 14.075], [7.325, 10.183, 23.597], [6.874, 2.55, 17.987], [2.073, 2.265, 22.485], [9.418, 1.155, 18.755], [2.077, 8.891, 23.962], [9.073, 3.641, 23.957], [0.319, 3.671, 22.0], [10.212, 3.24, 16.198], [7.67, 8.987, 19.785], [0.273, 9.047, 19.909], [0.591, 5.75, 19.037], [7.322, 3.674, 22.006], [7.324, 1.15, 22.207], [9.076, 8.892, 23.97], [1.734, 1.99, 16.698], [5.812, 2.268, 20.374], [7.322, 4.93, 23.59], [7.175, 3.725, 19.816], [3.936, 8.797, 19.84], [10.574, 2.954, 18.252], [9.079, 0.834, 24.018], [9.452, 6.567, 18.224], [2.077, 8.152, 20.264], [8.738, 4.995, 19.675], [5.571, 7.444, 20.392], [1.838, 2.754, 20.242], [3.833, 8.923, 22.011], [7.761, 7.649, 12.264], [9.075, 7.519, 22.498], [1.382, 8.768, 10.385], [4.986, 4.226, 13.895], [9.879, 8.197, 13.734], [5.367, 3.194, 10.676], [5.728, 6.694, 18.748], [3.537, 0.187, 19.146], [1.254, 2.58, 14.376], [6.74, 7.677, 14.074], [7.593, 10.569, 18.256], [8.309, 3.297, 10.537], [7.04, 9.648, 14.962], [5.478, 2.729, 16.655], [1.037, 5.744, 12.802], [10.41, 6.919, 16.49], [2.42, 7.56, 14.613], [9.124, 10.311, 20.277], [7.841, 6.233, 15.073], [5.025, 0.341, 14.384], [6.257, 4.333, 15.881], [6.792, 1.026, 11.5], [7.616, 4.807, 11.272], [2.303, 1.857, 12.354]]}, "run_times": ["melt and quench of 2 cells with the learned potential PET-MAD, 64 runs (166 atoms): 2,174 to 5,168 s each on 4 vCPUs (AMD EPYC, Intel Xeon).", "r²SCAN relaxation, 128 runs (166 atoms): 127 to 1,199 s each on 16 vCPUs (AMD EPYC, Intel Xeon).", "HSE06 single point, 3 runs (166 atoms): 508 to 997 s each on 16 vCPUs (AMD EPYC, Intel Xeon)."]}